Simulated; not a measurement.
{"formula": "BaZr2Se4", "space_group": "Cmcm", "property": "optical response and colour of a metal", "method": {"name": "r²SCAN+rVV10", "program": "dft", "known_error": "In our tests on 21 metals, its reflectance near 633 nm missed the measured one by 4 percentage points in the median, but by 19 to 28 in copper, TiN and AuAl₂, and in an earlier test by 38 in VN."}, "notes": ["The spectrum is that of independent particles, without local fields or spin–orbit coupling. The free electrons' damping isn't calculated, but taken as 0.1 eV. The transitions between bands are smeared by 0.1 eV, and their lifetimes, which would smooth peaks and dips, are left out.", "A reflectance is a flat surface's at normal incidence, and the colour is that of its mirror reflection in daylight. They and ε are means over polarisations. The film is free-standing and has that mean ε, and the sunlight is AM1.5G. The sphere is far smaller than the wavelength, and a value for a range is a mean over photon energy. The dip is the lowest clear local minimum from 390 to 750 nm, and its place is only rough.", "The lowest plasmon is taken as the first energy at which ε₁ rises through zero with an ε₂ under 2, or under 5 if that zero is sharp. The strongest peak of energy loss can lie far higher. Over 8 eV ε₁ often grazes zero, so the plasmon can be many eV wide, and another zero could have counted. Its energy hasn't been tested against measurement."], "values": {"unscreened_plasma_energy_of_free_electrons_eV": 1.63, "least_unscreened_plasma_energy_over_polarisations_eV": 0.95, "polarisation_of_plasmon_and_onset": "along a", "lowest_plasmon_eV": 14.37, "interband_onset_eV": null, "reflectance_percent": {"450 nm": 30, "550 nm": 29, "633 nm": 31, "650 nm": 32}, "permittivity_at_633_nm": {"ε1": 6.6, "ε2": 7.5}, "dip_in_reflectance": {"wavelength_nm": 600, "reflectance_percent": 26}, "interband_ε2": {"0.5 eV": 22, "0.75 eV": 8.8, "1 eV": 4.6, "1.25 eV": 4.3, "1.5 eV": 5.2, "2 eV": 7.0, "3 eV": 5.9, "5 eV": 8.4}, "colour_CIELAB": {"L*": 60, "a*": -1, "b*": -1, "C*": 1}, "sunlight_absorbed_by_an_opaque_piece_percent": 67, "daylight_through_a_10_nm_film_percent": 53, "width_of_hyperbolic_range_eV": 0.23, "absorption_of_a_small_sphere_in_water_um2_per_um3": {"400 to 700 nm": 11, "700 to 1350 nm": 8.1}, "mean_interband_ε2_from_800_to_2500_nm": 7.7}, "structure": {"cell": {"a": 4.1, "b": 12.87, "c": 13.507}, "sites": [["Ba", "4c", 0, 0.117, 0.25], ["Zr", "8f", 0, 0.379, 0.0588], ["Se", "4a", 0, 0, 0], ["Se", "4c", 0, 0.4258, 0.25], ["Se", "8f", 0, 0.2626, 0.6076]], "relaxed_in": "r²SCAN+rVV10", "starting_structure": "a calculated one from the Alexandria database"}, "ground_state": {"method": "r²SCAN+rVV10", "program": "dft", "energy_above_hull_meV_per_atom": 87, "magnetic_order": "none"}, "notes_on_the_results": {"notes": ["The free electrons' plasma energy is 1.63 eV (2.2 along a, 1.0 along b and 1.6 along c). The plasmon is given for light polarised along a, where the crystal conducts best. That polarisation's ε₁ first rises through zero at 1.31 eV, but with an ε₂ of 3.5 that is too damped to count as a plasmon. With such a loss a zero counts only if its width is under a fifth of its energy, and this one's width is 0.37 eV. The lowest zero that is sharp, or has little loss, is the plasmon at 14.37 eV.", "Up to 8 eV, the mean ε₂ of the transitions between bands has local peaks of 7.4 at 2.0 eV, 7.6 at 2.8 eV and 9.2 at 4.8 eV. For light polarised along a, the ε₂ of the transitions between bands is already over 1 at 0.3 eV, the lowest energy that is looked at, so no onset is given. A clear window, in which it stays under 1 just above the plasmon, is looked for only where the plasmon lies under 5 eV.", "At 633 nm, by axis, ε is 2.2 + 4.8i along a, 9.3 + 11i along b and 8.3 + 6.3i along c. Depending on the polarisation, it reflects 24% along a, 39% along b and 30% along c, a contrast of 15 points.", "Between 0.5 and 5 eV, a small sphere of it in water absorbs with its most prominent peak at 0.85 eV, where its cross-section for each volume is 12 μm² per μm³ and ε is −2.9 + 3.3i for the polarisation that absorbs most. By 5 eV that cross-section has risen further, to 43. The sphere's plasmon needs ε₁ near −3.5 and a small ε₂.", "From 0.79 eV to 1.02 eV the crystal is hyperbolic: ε₁ is negative for one polarisation and positive for another, and in both larger in size than ε₂. The loss matters least at 0.83 eV, where ε is −14 + 11i along a, 7.6 + 6.3i along b and −3.7 + 3.5i along c. Its lower end is set by the positive ε₁, and just beyond it ε is 6.8 + 6.9i along b. Its upper end is set by the negative ε₁, and just beyond it ε is −6.2 + 6.3i along a."]}, "run_times": {"this_property": ["r²SCAN+rVV10 single point with independent-particle optics (14 atoms, 192 k-points, 229 bands, k·p interpolation between the k-points): 2.4 min on 16 vCPUs (Intel Xeon)."]}}